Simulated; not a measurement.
{"formula": "Li3DySb2", "space_group": "P-3m1", "property": "Seebeck coefficient against doping and temperature", "of": {"carriers": "electrons"}, "method": {"name": "Boltzmann equation at a constant relaxation time, on HSE06's bands without spin–orbit coupling, as our own script fitted them to its levels and r²SCAN's", "program": "Our DFT code and BoltzTraP2 26.3.1", "known_error": "In our tests on five undoped semimetals at 300 K, it had the wrong sign in two, and missed the measured coefficients by 8 to 79 μV/K, while it gave another, Fe₂VAl, a false gap of about 1 eV. In later tests with our DFT code on ScAs and WSi₂, whose bands overlap by over 1 eV, it had the right signs, and missed their small coefficients by up to 7 μV/K. Our only test on a doped crystal whose bands overlap by over 0.1 eV in r²SCAN was Cu₃SbSe₄, which is really a semiconductor, and there it missed measured coefficients by up to 370 μV/K. Those tests were with spin–orbit coupling."}, "notes": ["BoltzTraP2 interpolated the bands from 229 k-points that symmetry leaves distinct, and misses further points near the edges by about 3 meV.", "Each mass is that of one parabolic band with as many electrons and the same conductivity or Seebeck coefficient. Those are of the electrons alone, and count the undoped crystal's own among them.", "The values without an axis are for grains of all orientations side by side.", "While one sign of carrier conducts, the coefficient depends on how the relaxation time changes with energy, and not on its length. The second set of values has scattering in proportion to the density of states, which in doped crystals missed measurements by more, nearly always falling short, and sometimes had the wrong sign.", "Doping only moves the Fermi level in the static crystal's bands, which is crude at 10²¹ per cm³. Phonon drag and polarons are left out, and whether the crystal can be so doped or so heated isn't calculated.", "The remaining notes are on the crystal's structure and ground state.", "Dy is calculated as trivalent, with its 4f electrons held in the core, so their moment and levels are left out. Its PAW file is pslibrary's, regenerated with an added f projector that was set by agreement with VASP.", "The ground state's values with spin–orbit coupling are our DFT code's without it, plus the changes that VASP finds in r²SCAN, since our DFT code can't add it with our PAW files that hold 4f electrons in the core."], "caution": "Some of these results are doubtful; see the notes after them.", "structure": {"cell": {"a": 4.527, "c": 7.172}, "sites": [["Li", "1a", 0, 0, 0], ["Li", "2d", "1/3", "2/3", 0.1475], ["Dy", "1b", 0, 0, 0.5], ["Sb", "2d", "1/3", "2/3", 0.7479]], "relaxed_in": "r²SCAN", "starting_structure": "a calculated one from the Materials Project"}, "values": {"net_doping_per_cm3": [1e+18, 1e+19, 1e+20, 1e+21], "seebeck_coefficient_microvolt_per_K": {"300 K": [-155, -269, -111, -37], "600 K": [-21, -132, -183, -75], "900 K": [-16, -56, -201, -107]}, "seebeck_coefficient_with_scattering_by_density_of_states_microvolt_per_K": {"300 K": [98, -192, -71, -3], "600 K": [127, 73, -108, -22], "900 K": [109, 99, -44, -46]}, "seebeck_coefficient_by_axis_microvolt_per_K": {"a": {"300 K": [-328, -278, -114, -41], "600 K": [-195, -257, -192, -82], "900 K": [-161, -194, -235, -115]}, "c": {"300 K": [82, -242, -102, -14], "600 K": [143, 62, -149, -31], "900 K": [133, 116, -83, -50]}}, "conductivity_over_relaxation_time_1e18_per_ohm_m_s": {"300 K": [0.22, 0.93, 8.6, 64], "600 K": [1.7, 1.8, 8.1, 63], "900 K": [4.3, 4.3, 8.4, 62]}, "conductivity_over_relaxation_time_by_axis_1e18_per_ohm_m_s": {"a": {"300 K": [0.19, 1.0, 9.9, 82], "600 K": [1.2, 1.7, 9.5, 82], "900 K": [3.3, 3.6, 9.7, 81]}, "c": {"300 K": [0.28, 0.69, 5.9, 27], "600 K": [2.6, 2.1, 5.2, 25], "900 K": [6.4, 5.8, 5.7, 23]}}, "undoped_seebeck_coefficient_microvolt_per_K": {"300 K": 5, "600 K": -7, "900 K": -12}, "undoped_seebeck_coefficient_with_scattering_by_density_of_states_microvolt_per_K": {"300 K": 189, "600 K": 131, "900 K": 110}, "undoped_seebeck_coefficient_by_axis_microvolt_per_K": {"a": {"300 K": -239, "600 K": -183, "900 K": -157}, "c": {"300 K": 203, "600 K": 150, "900 K": 134}}, "undoped_conductivity_over_relaxation_time_1e18_per_ohm_m_s": {"300 K": 0.2, "600 K": 1.7, "900 K": 4.3}, "undoped_conductivity_over_relaxation_time_by_axis_1e18_per_ohm_m_s": {"a": {"300 K": 0.14, "600 K": 1.2, "900 K": 3.3}, "c": {"300 K": 0.34, "600 K": 2.7, "900 K": 6.5}}, "undoped_carriers_of_each_sign_per_cm3": {"300 K": 9.3e+17, "600 K": 8.5e+18, "900 K": 2.4e+19}, "fermi_level_above_the_conduction_band_bottom_eV": {"300 K": [-0.07, -0.01, 0.08, 0.33], "600 K": [-0.1, -0.07, 0.05, 0.32], "900 K": [-0.12, -0.11, 0.01, 0.3]}, "conductivity_mass_in_electron_masses": {"300 K": [0.31, 0.31, 0.33, 0.44], "600 K": [0.34, 0.34, 0.35, 0.45], "900 K": [0.37, 0.37, 0.38, 0.46]}, "seebeck_mass_in_electron_masses": {"300 K": [0.86, 0.86, 0.88, 1.3], "600 K": [0.91, 0.91, 0.94, 1.3], "900 K": [1.0, 1.0, 1.0, 1.3]}, "highest_power_factor_over_relaxation_time_1e10_W_per_m_K2_s": {"300 K": 11, "600 K": 35, "900 K": 71}, "doping_at_that_power_factor_per_cm3": {"300 K": 7e+19, "600 K": 1e+21, "900 K": 1e+21}, "seebeck_coefficient_at_that_power_factor_microvolt_per_K": {"300 K": -132, "600 K": -75, "900 K": -107}, "with_a_coefficient_of_at_least_100_microvolt_per_K": {"highest_power_factor_over_relaxation_time_1e10_W_per_m_K2_s": {"600 K": 32}, "doping_at_that_power_factor_per_cm3": {"600 K": 4e+20}, "seebeck_coefficient_at_that_power_factor_microvolt_per_K": {"600 K": -101}}, "gap_of_these_bands_eV": 0.12}, "ground_state": {"method": "r²SCAN", "program": "our DFT code", "energy_above_hull_meV_per_atom": 0, "magnetic_order_without_4f_moments": "none"}, "notes_on_the_results": {"notes": ["The bands are r²SCAN's, corrected by a fit to HSE06's own levels at 60 k-points. Near the edges the fit misses a point that is left out of it by about 1 meV, on average.", "The bands have a gap of 0.12 eV, against a gap of 0.01 eV in r²SCAN. A narrow gap or an overlap can change much with the method, and these results with it. The 4f electrons of Dy are held in the core. That leaves out their moments, which would scatter the carriers, and their levels, which may lie in the gap and trap them.", "Within 0.3 eV of their bottom, the conduction bands have minima at L (3 valleys). Valleys with a barrier of under 15 meV between them count as one.", "These bands leave out spin–orbit coupling, which our DFT code can't give with the PAW files that we made to hold 4f in the core. It would change the coefficient wherever it splits or moves a band's edge. In VASP's r²SCAN, the bands have an overlap of 0.11 eV with it, and a gap or overlap of under 0.05 eV without.", "If the real crystal has a gap, even HSE06 may leave it too narrow or closed, since the structure was relaxed without one, which can move the bonds that set it.", "The undoped crystal's own electrons and holes change the coefficient by 10 μV/K or more up to 10¹⁹ per cm³ at 300 K, up to 10¹⁹ at 600 K and up to 10²⁰ at 900 K, and the second set's often at heavier doping and lower temperature too. Those values hang on the gap, and on giving electrons and holes the same relaxation time.", "The undoped values hang on the gap, and the coefficient above all on the assumption that electrons and holes have the same relaxation time. At 600 and 900 K the two sets disagree even in its sign, so the bands alone don't settle it.", "The highest power factor is sought among the dopings of 10¹⁷ to 10²¹ per cm³ that give the coefficient the carriers' own sign, and leave the Fermi level within 0.5 eV of the gap. At 600 and 900 K it is still rising at one of those limits. At 600 K its coefficient is under 100 μV/K in size, so the carriers' own conduction of heat would leave a poor thermoelectric.", "The remaining notes are on the crystal's structure and ground state.", "The ground state's bands, in r²SCAN, touch or overlap only slightly, and that functional can close a real gap."]}, "run_times": {"this_property": ["Our DFT code, r²SCAN single point with band energies, 5 runs (6 atoms, 450 k-points): from 8 s (bands at 12 k-points) to 11 s (bands at 128 k-points) on 4 vCPUs (AMD EPYC), summing to 47 s.", "Gaussian-process model of a hybrid's correction to the bands, 3 runs: 1 to 2 s each on 4 vCPUs (AMD EPYC), summing to 4 s.", "Our DFT code, HSE06 single point with band energies, 2 runs (6 atoms, 75 k-points, light settings): 91 s (bands at 20 k-points) and 1.7 min (bands at 28 k-points) on 16 vCPUs (AMD EPYC).", "BoltzTraP2, band interpolation and Boltzmann transport (6 atoms, 5 bands, 229 irreducible k-points): 30 s on 4 vCPUs (AMD EPYC).", "BoltzTraP2, band interpolation and search for valleys (6 atoms, 5 bands, 229 irreducible k-points): 21 s on 4 vCPUs (AMD EPYC).", "Together these used 58 vCPU-minutes."]}}